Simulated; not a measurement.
{"formula": "K3NaCo2Cl8", "space_group": "P-3m1", "property": "magnetic ground state among collinear orders", "method": {"name": "r²SCAN+U+rVV10 (U = 2.3 eV on Co)", "program": "dft", "known_error": "On oxides and halides with a U in our tests, it told rightly whether a magnet has a net moment or is an antiferromagnet in 158 of 184, missed measured ordered moments by 0.3 μB on average, and gave an order to 10 of 11 that really have none. Its competing phases and elements may have used any of our builds. Put on one zero, their energies agreed within 0.13 meV per atom in nine of ten, but about one magnetic run in fifty ended in another state."}, "notes": ["The moments are spins alone, and a site's is that within a sphere whose radius is about 0.4 of its atom's shortest bond.", "A label such as Cl1 counts that element's sites, in the structure's order.", "In our tests on five chlorides and bromides, the gap in r²SCAN with a U was up to 1.5 eV too narrow."], "caution": "Some of these results are doubtful; see the notes after them.", "values": {"magnetic_order": "antiferromagnetic", "kind_of_order_is_decided_in_this_method": true, "net_moment_μB_per_formula_unit": 0.0, "site_moments_μB": {"Co": [2.56, -2.56], "Cl1": [0.05, -0.05], "Cl2": [0.04, -0.04]}, "list_of_orders": [{"order": "the ground state's order (spins opposed in 2/3 of the Co–Co pairs at 5.35 Å and 2/3 at 6.74 Å)", "energy_meV_per_magnetic_atom": -1.3}, {"order": "spins opposed in 1/3 of the Co–Co pairs at 5.35 Å and 2/3 at 6.74 Å", "energy_meV_per_magnetic_atom": -1.3}, {"order": "spins opposed in 2/3 of the Co–Co pairs at 5.35 Å and 1/3 at 6.74 Å", "energy_meV_per_magnetic_atom": -1.2}, {"order": "spins opposed in 1/3 of the Co–Co pairs at 5.35 Å and 1/3 at 6.74 Å", "energy_meV_per_magnetic_atom": -1.1}, {"order": "spins opposed in all of the Co–Co pairs at 5.35 Å and all at 6.74 Å", "energy_meV_per_magnetic_atom": -0.7}, {"order": "parallel spins", "energy_meV_per_magnetic_atom": 0}]}, "structure": {"cell": {"a": 7.102, "c": 8.792}, "sites": [["K", "1a", 0, 0, 0], ["K", "2d", "1/3", "2/3", 0.3912], ["Na", "1b", 0, 0, 0.5], ["Co", "2d", "1/3", "2/3", 0.8045], ["Cl", "2d", "1/3", "2/3", 0.0565], ["Cl", "6i", 0.1666, 0.8334, 0.6933]], "relaxed_in": "r²SCAN+U+rVV10 (U = 2.3 eV on Co)", "starting_structure": "a calculated one from the Alexandria database"}, "ground_state": {"method": "r²SCAN+U+rVV10", "program": "dft", "energy_above_hull_meV_per_atom": 53}, "notes_on_the_results": {"notes": ["By their coarse meshes of k-points, the list's energies can be several meV off.", "Spins are opposed in 2/3 of the Co–Co pairs at 5.35 Å and in 2/3 at 6.74 Å. The spins form alternating (102) layers, 3.6 Å apart.", "This is the lowest state found from nine collinear starts. The list's distances and energies, per Co, are from rougher runs with fewer k-points, on the structure relaxed from parallel spins. With the full k-points, and relaxed only where that promised a gain, this state lies 1.3 meV per Co below parallel spins. Relaxing this order promised next to no gain, so its structure is the one to which the parallel start relaxed. The list leaves out further states, from −0.6 up.", "The electrons with a U may settle in several states, and this is the lowest that a search found in this cell."]}}